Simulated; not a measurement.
{"material": "P2₁3 PtAl(100) on Pnma NiSi(001)", "family": "joints between two conductors", "design": {"substrate": "NiSi", "film": "PtAl", "fit": 1}, "method": "One abrupt interface between two stoichiometric slabs in vacuum, at 0 K, with the film strained to the substrate. Indices are on the axes of each space group's standard setting. Each crystal was relaxed beforehand in r²SCAN+rVV10 in VASP. The learned potential PET-MAD ranked its faces and endings, and with D3 chose the arrangement, and but for magnetic metals and some other magnets set the film's thinning and inner displacements and each slab's far face, which DFT holds as they are. r²SCAN+rVV10 in our DFT code (PAW, 480 eV, dipole correction) relaxed up to 6 Å on each side of the interface, and the same atoms of each slab alone, for up to three pairs of endings. The values are those of the pair with the highest work of separation less the cost of its two cuts, which is the potential's less what the bare slabs gain in DFT.", "check_against_measurements": {"summary": "The works were compared with published values for 30 pairs. The 6 pairs of solid elements, whose values rest on estimated surface energies, were 0.27 J/m² off (root mean square), but the 24 of a metal on a carbide, nitride or boride, mostly measured as liquid drops and then raised by 28% (the median by which the solid metals' calculated surface energies exceed their liquids' measured surface tensions), were 1.3 J/m² too high on average, and their differences hardly beat predicting none (1.15 against 1.26 J/m²). The work functions of 41 faces, nearly all of elements, were 0.31 eV off, and 0.11 eV too low on average. Works between other compounds, and the distance, are unchecked. About a fifth of the library was added after this comparison: most of its magnets, ordered alloys and semimetals, every crystal of over 24 atoms, and those with Pr, Nd or a noble gas.", "properties": {"work of separation": {"bar": "missed, with an error in a change of 1.18 J/m², against a bar of 0.45 and 1.44 for predicting no change", "least_change_taken_as_resolved": "1.45 J/m²"}, "contact potential": {"bar": "missed, with an error in a change of 0.41 eV, against a bar of 0.30 and 0.82 for predicting no change", "least_change_taken_as_resolved": "0.45 eV"}}}, "warnings": ["Nothing tests how far the two crystals would react in time, or whether this interface could be grown. Other faces, endings or oxygen contents can give very different values."], "substrate": {"formula": "NiSi", "space_group": "Pnma", "lattice_lengths_A": [5.109, 3.329, 5.567], "face": "(001)", "cells_in_the_ending": 1, "outer_planes_before_relaxing": "Si, Ni at 0.6 Å, Ni at 1.3 Å, Si at 1.9 Å", "on_the_relaxed_bare_face": "each element's outermost atom lies at a depth of 0.0 Å for Si and 0.6 Å for Ni", "bare_work_function_eV": 4.64}, "film": {"formula": "PtAl", "space_group": "P2_13", "lattice_lengths_A": [4.869, 4.869, 4.869], "face": "(100)", "cells_in_the_ending": 1, "outer_planes_before_relaxing": "PtAl, PtAl at 0.9 Å, PtAl at 2.4 Å", "on_the_relaxed_bare_face": "each element's outermost atom lies at a depth of 0.0 Å for Al and 0.0 Å for Pt", "note": "The lattice lengths are the unstrained crystal's, and the bare levels the strained film's.", "bare_work_function_eV": 4.56}, "fit": "3 cells of PtAl(100) on 4 of NiSi(001), with [011] along [010], in 68.0 Å² and 140 atoms; the film is strained by −1.1% and −3.3% in the plane and +2.3% along its normal", "values": {"work_of_separation_J_per_m2": 2.71, "shortest_distance_across_A": 2.33, "contact_potential_eV": -0.07}, "standard_errors": {}, "definitions": {"work_of_separation_J_per_m2": "The energy to part the interface into two relaxed slabs, with the film still strained.", "shortest_distance_across_A": "The shortest distance between an atom of the substrate and one of the film.", "contact_potential_eV": "The film's work function less the substrate's, on the bare faces that join."}, "search": ["the learned potential PET-MAD, with D3's dispersion, relaxed 32 placings, and has a work of separation of 3.00 J/m² for this one", "NiSi ends, before relaxing and in one cell of its face, in Si, Ni at 0.6 Å, Ni at 1.3 Å, Si at 1.9 Å", "PtAl ends, before relaxing and in one cell of its face, in PtAl, PtAl at 0.9 Å, PtAl at 2.4 Å", "PtAl is chiral, and the search may have laid it in either hand"], "other_endings": [], "bonding": "shortest distance across 2.33 Å (Pt–Si, the film's atom first); contacts within 1.17 times their covalent radii and 0.7 Å of both atoms' shortest: Pt–Si 8.8 per nm² at 2.33–2.65 Å, Al–Ni 4.4 per nm² at 2.48–2.56 Å, Al–Si 4.4 per nm² at 2.51–2.62 Å, Pt–Ni 7.4 per nm² at 2.64–3.01 Å", "structure": {"cell_A": [[-6.657, 0.0, 0.0], [-3.329, -10.218, 0.0], [0.0, 0.0, 38.4]], "symbols": "Si Ni Ni Si Si Ni Ni Si Si Ni Ni Si Si Ni Ni Si Si Ni Ni Si Si Ni Ni Si Si Ni Ni Si Si Ni Ni Si Si Ni Ni Si Si Ni Ni Si Si Ni Ni Si Si Ni Ni Si Si Ni Ni Si Si Ni Ni Si Si Ni Ni Si Si Ni Ni Si Si Ni Ni Si Si Ni Ni Si Si Ni Ni Si Si Ni Ni Si Pt Al Al Pt Pt Al Al Pt Pt Al Al Pt Pt Al Al Pt Pt Al Al Pt Pt Al Al Pt Pt Al Al Pt Pt Al Al Pt Pt Al Al Pt Pt Al Al Pt Pt Al Al Pt Pt Al Al Pt Pt Al Al Pt Pt Al Al Pt Pt Al Al Pt", "substrate_atoms": 80, "positions_from_the_learned_potential_A": [[-4.16, -4.17, 6.65], [-5.83, -2.69, 7.07], [-5.82, -0.09, 7.73], [-4.16, -1.65, 8.21], [-5.82, -3.5, 9.22], [-4.16, -5.08, 9.78], [-4.16, -2.51, 10.44], [-5.82, -0.92, 11.04], [-4.16, -4.19, 11.95], [-5.82, -2.6, 12.54], [-5.82, -0.04, 13.22], [-4.16, -1.64, 13.81], [-5.83, -3.48, 14.72], [-4.14, -5.09, 15.33], [-4.2, -2.55, 15.96], [-5.77, -0.91, 16.67], [-4.14, -4.3, 17.57], [-5.69, -2.66, 18.1], [-5.54, -0.08, 18.96], [-4.1, -1.9, 19.57], [-7.49, -4.17, 6.65], [-2.5, -2.69, 7.07], [-2.5, -0.09, 7.73], [-0.83, -1.65, 8.21], [-2.5, -3.5, 9.22], [-7.49, -5.08, 9.78], [-0.83, -2.51, 10.44], [-2.5, -0.92, 11.04], [-7.49, -4.19, 11.95], [-2.5, -2.6, 12.54], [-2.5, -0.04, 13.22], [-0.83, -1.64, 13.81], [-2.5, -3.47, 14.74], [-7.5, -5.06, 15.29], [-0.82, -2.46, 15.97], [-2.56, -0.9, 16.52], [-7.51, -4.05, 17.46], [-2.65, -2.62, 17.95], [-2.69, -0.18, 18.75], [-0.86, -1.53, 18.8], [-4.16, -9.28, 6.65], [-5.83, -7.8, 7.07], [-5.82, -5.2, 7.73], [-4.16, -6.75, 8.21], [-5.82, -8.61, 9.22], [-4.16, -10.19, 9.78], [-4.16, -7.62, 10.44], [-5.82, -6.03, 11.04], [-4.16, -9.3, 11.95], [-5.82, -7.7, 12.54], [-5.82, -5.15, 13.22], [-4.16, -6.75, 13.81], [-5.8, -8.6, 14.75], [-4.12, -10.19, 15.38], [-4.13, -7.69, 16.01], [-5.82, -6.11, 16.5], [-4.11, -9.39, 17.68], [-5.66, -7.74, 18.12], [-6.03, -5.21, 18.59], [-4.16, -6.31, 19.14], [-7.49, -9.28, 6.65], [-9.15, -7.8, 7.07], [-2.5, -5.2, 7.73], [-7.49, -6.75, 8.21], [-9.15, -8.61, 9.22], [-7.49, -10.19, 9.78], [-7.49, -7.62, 10.44], [-2.5, -6.03, 11.04], [-7.49, -9.3, 11.95], [-9.15, -7.7, 12.54], [-2.5, -5.15, 13.22], [-7.49, -6.75, 13.81], [-9.17, -8.57, 14.71], [-7.53, -10.15, 15.3], [-7.5, -7.63, 15.98], [-2.48, -6.08, 16.58], [-7.48, -9.21, 17.54], [-2.58, -7.73, 18.2], [-2.22, -5.22, 18.67], [-7.31, -6.84, 19.42], [-3.81, -9.51, 31.7], [-4.83, -7.19, 31.75], [-8.85, -7.81, 30.93], [-6.54, -8.86, 30.85], [-8.78, -9.94, 29.25], [-4.45, -8.91, 29.32], [-7.1, -1.44, 28.36], [-2.77, -7.21, 28.36], [-3.82, -9.55, 26.83], [-4.85, -7.19, 26.82], [-8.82, -7.84, 25.88], [-6.51, -8.9, 25.88], [-8.77, -9.96, 24.36], [-4.44, -8.91, 24.39], [-7.1, -1.47, 23.4], [-2.76, -7.23, 23.44], [-3.85, -9.57, 21.98], [-4.87, -7.24, 21.92], [-9.07, -8.1, 20.71], [-6.56, -8.8, 20.78], [-7.14, -6.1, 31.7], [-1.5, -3.79, 31.75], [-5.52, -4.4, 30.93], [-3.21, -5.46, 30.85], [-5.45, -6.54, 29.25], [-7.78, -5.5, 29.32], [-7.1, -8.25, 28.36], [-6.1, -3.8, 28.36], [-7.15, -6.14, 26.83], [-1.52, -3.78, 26.82], [-5.5, -4.44, 25.87], [-3.18, -5.48, 25.89], [-5.48, -6.55, 24.36], [-7.78, -5.51, 24.33], [-7.12, -8.24, 23.34], [-6.1, -3.81, 23.35], [-7.14, -6.15, 21.8], [-1.46, -3.75, 21.73], [-5.41, -4.49, 20.87], [-3.12, -5.62, 21.12], [-3.81, -2.7, 31.7], [-4.83, -0.38, 31.75], [-2.19, -1.0, 30.93], [-6.54, -2.05, 30.85], [-2.12, -3.13, 29.25], [-4.45, -2.1, 29.32], [-3.78, -4.84, 28.36], [-2.77, -0.4, 28.36], [-3.82, -2.73, 26.83], [-4.85, -0.38, 26.82], [-2.17, -1.04, 25.88], [-6.5, -2.09, 25.88], [-2.12, -3.13, 24.34], [-4.44, -2.12, 24.36], [-3.78, -4.84, 23.44], [-2.8, -0.38, 23.42], [-3.77, -2.74, 21.82], [-4.83, -0.29, 21.84], [-2.1, -0.99, 21.02], [-6.41, -2.06, 20.82]], "relaxed_positions_A": [[-4.16, -4.17, 6.65], [-5.83, -2.69, 7.07], [-5.82, -0.09, 7.73], [-4.16, -1.65, 8.21], [-5.82, -3.5, 9.22], [-4.16, -5.08, 9.78], [-4.16, -2.51, 10.44], [-5.82, -0.92, 11.04], [-4.16, -4.19, 11.95], [-5.82, -2.6, 12.54], [-5.82, -0.04, 13.22], [-4.16, -1.64, 13.81], [-5.83, -3.48, 14.73], [-4.13, -5.1, 15.34], [-4.19, -2.55, 15.97], [-5.76, -0.92, 16.69], [-4.12, -4.3, 17.59], [-5.66, -2.65, 18.16], [-5.55, -0.1, 18.94], [-4.07, -1.89, 19.62], [-7.49, -4.17, 6.65], [-2.5, -2.69, 7.07], [-2.5, -0.09, 7.73], [-0.83, -1.65, 8.21], [-2.5, -3.5, 9.22], [-7.49, -5.08, 9.78], [-0.83, -2.51, 10.44], [-2.5, -0.92, 11.04], [-7.49, -4.19, 11.95], [-2.5, -2.6, 12.54], [-2.5, -0.04, 13.22], [-0.83, -1.64, 13.81], [-2.5, -3.47, 14.74], [-7.51, -5.07, 15.3], [-0.83, -2.46, 15.99], [-2.57, -0.89, 16.55], [-7.51, -4.05, 17.48], [-2.66, -2.63, 17.97], [-2.68, -0.19, 18.78], [-0.87, -1.55, 18.86], [-4.16, -9.28, 6.65], [-5.83, -7.8, 7.07], [-5.82, -5.2, 7.73], [-4.16, -6.75, 8.21], [-5.82, -8.61, 9.22], [-4.16, -10.19, 9.78], [-4.16, -7.62, 10.44], [-5.82, -6.03, 11.04], [-4.16, -9.3, 11.95], [-5.82, -7.7, 12.54], [-5.82, -5.15, 13.22], [-4.16, -6.75, 13.81], [-5.81, -8.61, 14.75], [-4.12, -10.2, 15.4], [-4.13, -7.68, 16.01], [-5.82, -6.1, 16.51], [-4.11, -9.4, 17.72], [-5.61, -7.72, 18.13], [-6.01, -5.19, 18.6], [-4.16, -6.33, 19.21], [-7.49, -9.28, 6.65], [-9.15, -7.8, 7.07], [-2.5, -5.2, 7.73], [-7.49, -6.75, 8.21], [-9.15, -8.61, 9.22], [-7.49, -10.19, 9.78], [-7.49, -7.62, 10.44], [-2.5, -6.03, 11.04], [-7.49, -9.3, 11.95], [-9.15, -7.7, 12.54], [-2.5, -5.15, 13.22], [-7.49, -6.75, 13.81], [-9.16, -8.58, 14.72], [-7.54, -10.16, 15.3], [-7.49, -7.64, 15.99], [-2.47, -6.1, 16.6], [-7.46, -9.2, 17.57], [-2.58, -7.74, 18.22], [-2.21, -5.25, 18.68], [-7.28, -6.85, 19.41], [-3.82, -9.47, 31.74], [-4.84, -7.15, 31.8], [-8.86, -7.77, 30.97], [-6.55, -8.82, 30.9], [-8.79, -9.9, 29.3], [-4.47, -8.87, 29.37], [-7.12, -1.4, 28.41], [-2.78, -7.17, 28.41], [-3.84, -9.51, 26.88], [-4.86, -7.15, 26.87], [-8.83, -7.8, 25.93], [-6.51, -8.86, 25.94], [-8.77, -9.93, 24.41], [-4.44, -8.89, 24.42], [-7.1, -1.44, 23.44], [-2.77, -7.21, 23.47], [-3.82, -9.54, 22.02], [-4.89, -7.21, 21.95], [-9.05, -8.02, 20.76], [-6.52, -8.78, 20.79], [-7.15, -6.06, 31.74], [-1.52, -3.75, 31.8], [-5.53, -4.37, 30.97], [-3.23, -5.42, 30.9], [-5.46, -6.5, 29.3], [-7.79, -5.46, 29.37], [-7.12, -8.21, 28.41], [-6.11, -3.76, 28.41], [-7.16, -6.1, 26.88], [-1.53, -3.74, 26.87], [-5.51, -4.4, 25.92], [-3.19, -5.45, 25.95], [-5.48, -6.53, 24.4], [-7.78, -5.48, 24.35], [-7.12, -8.21, 23.39], [-6.11, -3.78, 23.39], [-7.17, -6.14, 21.79], [-1.49, -3.72, 21.76], [-5.44, -4.46, 20.9], [-3.15, -5.57, 21.16], [-3.82, -2.66, 31.74], [-4.84, -0.34, 31.8], [-2.2, -0.96, 30.97], [-6.55, -2.01, 30.9], [-2.13, -3.09, 29.3], [-4.47, -2.06, 29.37], [-3.79, -4.8, 28.41], [-2.78, -0.36, 28.41], [-3.84, -2.69, 26.88], [-4.86, -0.34, 26.87], [-2.17, -1.0, 25.93], [-6.51, -2.05, 25.94], [-2.12, -3.11, 24.39], [-4.44, -2.08, 24.38], [-3.79, -4.81, 23.49], [-2.8, -0.34, 23.46], [-3.79, -2.7, 21.88], [-4.82, -0.25, 21.86], [-2.1, -0.95, 21.07], [-6.42, -2.03, 20.86]], "largest_force_eV_per_A": 0.016}, "run_times": ["structure search with the learned potential PET-MAD and D3 (140 atoms): 282 s on 16 vCPUs (AMD EPYC).", "r²SCAN+rVV10 relaxation of a slab in our DFT code, 3 runs (60 to 140 atoms): 67 to 465 s each on 16 vCPUs (AMD EPYC).", "r²SCAN+rVV10 single point of a slab in our DFT code, 3 runs (60 to 140 atoms): 69 to 391 s each on 16 vCPUs (AMD EPYC)."]}